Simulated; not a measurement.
{"formula": "KHBr", "space_group": "C2/m", "property": "spin–orbit splittings at the band edges", "method": {"name": "r²SCAN with spin–orbit coupling", "program": "dft", "known_error": "In our tests on 11 semiconductors with no atom heavier than tellurium, r²SCAN's split-off energies were typically 5% under the measured ones (in Carrier and Wei, arXiv:cond-mat/0403409), while its gaps are usually too narrow, and its spin splittings have had only one test against measurement (Sakano et al., arXiv:1205.3005)."}, "notes": ["The bands, and so the gap, were made self-consistent with spin–orbit coupling, with no atom moved.", "The crystal has an inversion, which with time reversal keeps every level twofold, so no band's spins are split.", "Coordinates of k are in the reciprocal axes of the conventional cell.", "The remaining notes are on the crystal's structure and ground state.", "The gap in r²SCAN+rVV10 is typically 20 to 30% too narrow, by our tests."], "caution": "Some of these results are doubtful; see the notes after them.", "values": {"r²SCAN_gap_without_the_coupling_eV": 5.57, "r²SCAN_gap_with_the_coupling_eV": 5.49, "valence_top_at": "Γ", "conduction_bottom_at": "zone-boundary point k = (0, 0, 0.5)", "valence_spin_splitting_meV": 0, "valence_spin_splitting_coefficient_α_eV_Å": 0, "conduction_spin_splitting_meV": 0, "conduction_spin_splitting_coefficient_α_eV_Å": 0}, "structure": {"cell": {"a": 8.694, "b": 6.055, "c": 6.513, "beta": 87.79}, "sites": [["K", "4i", 0.1909, 0, 0.2459], ["H", "4i", 0.4716, 0, 0.9582], ["Br", "4i", 0.1803, 0, 0.7441]], "relaxed_in": "r²SCAN+rVV10", "starting_structure": "a calculated one from the Alexandria database"}, "ground_state": {"method": "r²SCAN+rVV10", "program": "dft", "energy_above_hull_meV_per_atom": 45, "magnetic_order": "none"}, "notes_on_the_results": {"notes": ["Without the coupling, the valence edge at Γ has three levels within 305 meV. With it, the second pair of levels there lies 233 meV lower than the first, and the third 395 meV lower. The closest fit to one threefold level has a split-off energy of 198 meV. That doesn't count as a value, since levels so far apart may be unrelated, and fit by chance.", "Without the coupling, the conduction edge isn't a threefold level that lies clear of the other bands, so it gets no split-off energy."]}, "run_times": {"this_property": ["r²SCAN single point, 2 runs (6 atoms): 4 s (60 k-points) and 11 s (216 k-points) on 4 vCPUs (Intel Xeon).", "r²SCAN single point with band energies, 2 runs (6 atoms, 60 k-points): 7 s (bands at 24 k-points) and 9 s (bands at 117 k-points) on 4 vCPUs (Intel Xeon).", "r²SCAN+SOC single point with band energies (6 atoms, 60 k-points, with a search for the band edges over many further k-points): 7 s on 16 vCPUs (Intel Xeon).", "Together these used 3.9 vCPU-minutes."]}}